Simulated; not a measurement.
{"formula": "Ag2HgSnSe2S2", "space_group": "C2", "property": "band gap under pressure", "method": {"name": "r²SCAN+rVV10, from cells of slightly less and more volume with the shape and atoms relaxed, at 0 K", "program": "dft", "known_error": "In our tests of r²SCAN on nine mostly stiff crystals without moments, the gap's dE/d ln V was on average 1.0 eV from the measured one and its dE/dP 7 meV per GPa, though a soft crystal's error per GPa can be many times that."}, "notes": ["The remaining notes are on the crystal's structure and ground state.", "The ground state's two gaps alone don't show whether spin–orbit coupling has inverted the bands.", "r²SCAN+rVV10 puts Cu's and Ag's filled d levels too high, so such a compound's gap is typically 0.6 to 1.1 eV too narrow, and can close."], "caution": "Some of these results are doubtful; see the notes after them.", "values": {"gap_slope_with_pressure_meV_per_GPa": 134, "gap_slope_with_log_volume_eV": -5.69, "least_direct_gap_slope_with_log_volume_eV": -5.69, "hydrostatic_bulk_modulus_GPa": 42.3}, "structure": {"cell": {"a": 13.387, "b": 5.805, "c": 5.874, "beta": 115.57}, "sites": [["Ag", "4c", 0.2461, 0, 0.2892], ["Hg", "2a", 0, 0.5574, 0], ["Sn", "2b", 0, 0.0417, 0.5], ["Se", "4c", 0.1333, 0.7854, 0.8562], ["S", "4c", 0.1157, 0.2676, 0.3624]], "relaxed_in": "r²SCAN+rVV10", "starting_structure": "a calculated one from the Open Quantum Materials Database"}, "ground_state": {"method": "r²SCAN+rVV10", "program": "dft", "energy_above_hull_meV_per_atom": 29, "band_gap_eV": 0.2, "band_gap_with_spin_orbit_eV": 0.18, "magnetic_order": "none"}, "notes_on_the_results": {"notes": ["With 1% less and more volume (steps of 0.01 in ln V), and the shape and atoms relaxed, the pressure changes by +0.41 and −0.43 GPa, which is a bulk modulus of 42.3 GPa. Each 1% of volume changes a by 0.36%, b by 0.46% and c by 0.19%, and the angles too.", "The r²SCAN+rVV10 gap changes by +59 meV when squeezed and by −55 meV when stretched, so dE/d ln V is −5.69 eV and dE/dP is 134.4 meV per GPa.", "The gap stays direct, so the least direct gap has nearly the same slope.", "Spin–orbit coupling may invert the bands, and these values, which leave it out, could then be far off."]}, "run_times": {"this_property": ["r²SCAN+rVV10 relaxation in a fixed cell, 9 runs (8 atoms, 200 k-points): from 24 s (1 step) to 2.4 min (8 steps) on 16 vCPUs, summing to 8.8 min.", "r²SCAN+rVV10 single point with band energies, 3 runs (8 atoms, bands at 194 k-points): from 16 s (120 k-points) to 20 s (128 k-points) on 16 vCPUs (AMD EPYC), summing to 53 s.", "Together these used 2.6 vCPU-hours."]}}